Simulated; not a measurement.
{"formula": "Dy2CuB8O16", "space_group": "P2_1/c", "property": "magnetic ground state among collinear orders", "method": {"name": "r²SCAN+U (U = 3 eV on Cu)", "program": "our DFT code", "known_error": "It can choose the wrong order, or give one to a crystal that really has none, and on three antiferromagnets of divalent Cu in our tests, r²SCAN with a U made the strongest coupling 1.3 to 1.9 times the measured one. Its competing phases and elements may have used any of our builds. Put on one zero, their energies agreed within 0.13 meV per atom in nine of ten, but about one magnetic run in fifty ended in another state."}, "notes": ["The moments are spins alone, and a site's is that within a sphere whose radius is about 0.4 of its atom's shortest bond.", "A label such as O2 counts that element's sites, in the structure's order.", "Dy is calculated as trivalent, with its 4f electrons held in the core, so their moment and levels are left out. Its PAW file is pslibrary's, regenerated with an added f projector that was set by agreement with VASP.", "In our tests on ten oxides and oxychlorides of divalent Cu, the gap in r²SCAN with a U missed measured ones by 0.4 eV on average, and was from 1.0 too narrow to 0.4 too wide."], "caution": "Some of these results are doubtful; see the notes after them.", "structure": {"cell": {"a": 10.205, "b": 8.426, "c": 6.146, "beta": 90.28}, "sites": [["Dy", "4e", 0.318, 0.0058, 0.0043], ["Cu", "2a", 0, 0, 0], ["B", "4e", 0.1188, 0.1914, 0.3828], ["B", "4e", 0.1262, 0.6937, 0.1217], ["B", "4e", 0.3061, 0.0032, 0.5051], ["B", "4e", 0.4999, 0.6827, 0.8857], ["O", "4e", 0.004, 0.6252, 0.151], ["O", "4e", 0.1367, 0.1564, 0.9383], ["O", "4e", 0.1419, 0.6541, 0.5654], ["O", "4e", 0.2252, 0.0917, 0.3505], ["O", "4e", 0.2339, 0.5958, 0.1576], ["O", "4e", 0.3793, 0.1102, 0.6524], ["O", "4e", 0.3895, 0.5887, 0.8566], ["O", "4e", 0.4936, 0.6626, 0.4364]], "relaxed_in": "r²SCAN+U (U = 3 eV on Cu)", "starting_structure": "a measured one from the Crystallography Open Database"}, "values": {"magnetic_order_without_4f_moments": "ferromagnetic", "kind_of_order_is_decided_in_this_method": false, "net_moment_without_4f_moments_μB_per_formula_unit": 1.0, "magnetisation_without_4f_moments_T": 0.044, "site_moments_without_4f_moments_μB": {"Cu": 0.74, "O2": 0.05, "O3": 0.05}}, "ground_state": {"method": "r²SCAN+U", "program": "our DFT code", "energy_above_hull_meV_per_atom": 22}, "notes_on_the_results": {"notes": ["The magnetic order is undecided, since the lowest states are too close to rank with confidence. One of them has opposed spins and no net moment, and the values are for another.", "This is the lowest state found from nine collinear starts. With the full k-points, and relaxed only where that promised a gain, the best other state, in which the share of Cu–Cu pairs that are opposed is all at 5.21 Å, none at 6.15 Å and none at 10.20 Å, lies within 0.1 meV per Cu of it.", "The electrons with a U may settle in several states, and this is the lowest that a search found in this cell."]}}